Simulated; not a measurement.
{"formula": "BiTaO4", "space_group": "Pnc2", "property": "spin–orbit splittings at the band edges", "method": {"name": "r²SCAN with spin–orbit coupling", "program": "dft", "known_error": "In our tests on 11 semiconductors with no atom heavier than tellurium, r²SCAN's split-off energies were typically 5% under the measured ones (in Carrier and Wei, arXiv:cond-mat/0403409), while its gaps are usually too narrow, and its spin splittings have had only one test against measurement (Sakano et al., arXiv:1205.3005)."}, "notes": ["The bands, and so the gap, were made self-consistent with spin–orbit coupling, with no atom moved.", "Coordinates of k are in the reciprocal axes of the conventional cell.", "The remaining notes are on the crystal's structure and ground state.", "With spin–orbit coupling a gap in r²SCAN is usually too narrow, so it needn't be nearer the real one than the gap without."], "caution": "The crystal's structure or ground state is in some doubt; see the notes after the results.", "structure": {"cell": {"a": 5.431, "b": 5.301, "c": 5.718}, "sites": [["Bi", "2a", 0, 0, 0], ["Ta", "2b", 0.5, 0, 0.3983], ["O", "4c", 0.2023, 0.1644, 0.3031], ["O", "4c", 0.3573, 0.742, 0.1037]], "relaxed_in": "r²SCAN", "starting_structure": "a calculated one from the Alexandria database"}, "values": {"r²SCAN_gap_without_the_coupling_eV": 3.71, "r²SCAN_gap_with_the_coupling_eV": 3.2, "valence_top_at": "near k = (0.29, 0.33, 0.5)", "conduction_bottom_at": "near k = (0.17, 0.33, 0.5)", "valence_spin_splitting_meV": 51, "conduction_spin_splitting_meV": 300}, "measured": ["Measured on BiTaO4 (phase not stated): band gap 2.7 eV."], "ground_state": {"method": "r²SCAN", "program": "dft", "energy_above_hull_meV_per_atom": 61, "magnetic_order": "none"}, "notes_on_the_results": {"notes": ["Without the coupling, neither edge is a threefold level that lies clear of the other bands, so no split-off energy is given.", "Spins at the valence edge: the band's two branches lie 51 meV apart. The edge is a valley away from the k-points at which time reversal makes them meet, so it has no linear coefficient.", "Spins at the conduction edge: the band's two branches lie 299 meV apart. The edge is a valley away from the k-points at which time reversal makes them meet, so it has no linear coefficient. Of such points the band comes nearest to the edge at the zone-boundary point k = (0, 0.5, 0), 173 meV higher, near which its branches part by 2αk, with α of 0.48 eV Å along [0 1 0], 0.30 along [0 0 1], and next to nothing at right angles to both.", "The remaining notes are on the crystal's structure and ground state.", "The crystal lies 61 meV per atom above another structure of this formula, a measured one (COD 1532721) in space group Pnna.", "Without spin–orbit coupling, a wide gap in r²SCAN of an oxide of Bi is typically within about 10% of the measured edge of absorption."]}, "run_times": {"this_property": ["r²SCAN+SOC single point with band energies (12 atoms, 54 k-points, with a search for the band edges over many further k-points): 36 s on 16 vCPUs (AMD EPYC)."]}}